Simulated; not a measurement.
{"material": "Fe(110) on ZrO₂(210) (polar orthorhombic hafnia structure)", "family": "metal films on oxides and halides", "design": {"metal": "Fe(110)", "substrate": "o-ZrO2(210)"}, "interface": "Fe(110) on ZrO₂(210) (polar orthorhombic hafnia structure)", "metal_structure": "bcc", "model": "A clean film on a clean face, at 0 K. It is strained to a common cell with at least six of its atoms to a layer, and never to a smaller one or a multiple of that, even where the two lattices match, so it usually meets the face at many different sites. The work of adhesion is the work to part them, or twice the metal's surface energy if that is less. The contact angle follows from it by the Young–Dupré equation.", "method": "r²SCAN+rVV10 with PAW at 450 eV, in the DFT code. The learned potential PET-MAD searched for the face's reconstruction and the film's placing, and DFT relaxed the lowest that it found, with the ceramic's lower half held and the film's outer layers rigid. There is no dipole correction. Each material's crystal and surface energy, and an insulator's band edges, were calculated once beforehand, and aren't among this design's timed runs.", "check_against_measurements": {"summary": "The work of adhesion was compared with published wetting, mostly read at second hand (Harding 1970, Ogino 1973, Li 1992, Gladkikh 2015, and others). Nearly all is of liquid drops, whose works were divided by 0.78, the median ratio of the liquids' measured tensions to the calculated surface energies. On 46 pairs, changes were 0.73 J/m² off, against 0.84 for predicting none, but changes of substrate alone were no better than predicting none, and Fe, Co and Ni on silica came out about 1 J/m² too low. So the least change is supported only for a change of metal. A single contact angle, fitted to all pairs, does better, at 0.60. Pairs that reacted in the laboratory were left out, though some are allowed here, such as Ti on MgO. The angle was not scored, and the height and the barrier are unchecked. Three pairs that were found later, on Y₂O₃ and BaTiO₃, were missed by 0.4 to 0.6 J/m², and leave those figures nearly as they are. Only 16 of the listed crystals were compared, so the rest are unchecked, as are films of Sb, Bi and compounds.", "properties": {"work of adhesion": {"bar": "missed, with an error in a change of 0.73 J/m² where at most 0.45 was allowed, and 73% of signs right where 80% were needed", "least_change_taken_as_resolved": "0.8 J/m²"}}, "failed": {"a work of adhesion's change between two substrates": "an error in a change of 0.68 J/m², against a bar of 0.45 and 0.60 for predicting no change"}}, "warnings": ["PET-MAD has no spin and distorts iron films, so this placing is little better than random. A defect left in the film can lower the work by about 0.25 J/m².", "The pair was screened for reactions by a potential with no spin, which can miss this metal's."], "work_of_adhesion_J_per_m2": 1.73, "work_to_part_J_per_m2": 1.73, "work_to_part_before_sides_relax_J_per_m2": 2.48, "work_to_part_by_PET_MAD_J_per_m2": 1.6, "given_back_as_sides_relax_J_per_m2": {"film": 0.11, "ceramic": 0.64}, "contact_angle_degrees": 113, "metal_surface_energy_J_per_m2": 2.84, "ceramic_surface_energy_mean_of_both_faces_J_per_m2": 1.75, "first_layer_above_highest_ceramic_atom_angstrom": 1.48, "first_layer_to_nearest_ceramic_atom": {"Fe–O": {"least_angstrom": 2.02, "mean_angstrom": 2.39, "film_atoms": 10, "film_atoms_near_the_least": 7, "near_means_within_angstrom": 0.35}, "Fe–Zr": {"least_angstrom": 2.54, "mean_angstrom": 3.01, "film_atoms": 10, "film_atoms_near_the_least": 3, "near_means_within_angstrom": 0.35}}, "in_the_top_angstrom_of_a_cell_of_the_bare_face": "4 O and 2 Zr", "area_angstrom2": 58.0, "film_principal_strains": [0.0483, -0.0394], "angle_as_laid_between_film_shortest_in_plane_bond_and_face_shortest_repeat_degrees": 0.0, "k_mesh": [5, 2, 1], "electron_barrier_with_HSE06_edges_eV": 1.65, "ceramic_HSE06_gap_on_its_mesh_eV": 5.52, "barrier_range_over_the_middle_atoms_eV": 0.46, "barrier_definition": "The bulk's HSE06 conduction edge, lined up on the electrostatic potential at the slab's middle atoms, less the slab's r²SCAN+rVV10 Fermi level. The range is the span of those atoms' line-ups. That span is between single sites of a thin, relaxed slab, and isn't the mean's error. In 173 test designs the innermost atoms alone moved the mean by at most about 0.25 eV.", "bulk_HSE06_and_r2SCAN_edges_seconds_on_16_CPUs": 137, "crystals": ["ZrO₂ is indexed in Pca21, with a = 5.271 Å, b = 5.061 Å, c = 5.084 Å, as DFT relaxed it. It started from the Materials Project's entry mp-556605, which PET-MAD relaxed first."], "structure_relaxed_by_PET_MAD": {"cell_angstrom": [[0.0, 5.084, 0.0], [-11.413, 0.0, 0.0], [0.0, 0.0, 26.973]], "elements": ["O", "Zr", "Zr", "O", "O", "O", "O", "O", "O", "Zr", "Zr", "O", "O", "Zr", "Zr", "O", "O", "O", "O", "O", "O", "Zr", "Zr", "O", "O", "Zr", "Zr", "O", "O", "O", "O", "O", "O", "Zr", "Zr", "O", "O", "Zr", "Zr", "O", "O", "O", "O", "O", "O", "Zr", "Zr", "O", "Fe", "Fe", "Fe", "Fe", "Fe", "Fe", "Fe", "Fe", "Fe", "Fe", "Fe", "Fe", "Fe", "Fe", "Fe", "Fe", "Fe", "Fe", "Fe", "Fe", "Fe", "Fe", "Fe", "Fe", "Fe", "Fe", "Fe", "Fe", "Fe", "Fe", "Fe", "Fe", "Fe", "Fe", "Fe", "Fe", "Fe", "Fe", "Fe", "Fe"], "positions_angstrom": [[-1.14, 0.905, 5.537], [-11.19, 2.089, 6.309], [-5.427, 0.148, 6.143], [-6.975, 1.186, 5.5], [-3.834, 1.357, 6.306], [-3.708, 3.948, 6.546], [-9.582, 0.937, 6.485], [-9.53, 3.463, 6.622], [-6.193, 3.498, 6.89], [-7.883, 2.297, 6.917], [-2.206, 0.11, 7.046], [-0.918, 3.475, 7.254], [-5.745, 0.954, 7.963], [-4.341, 2.63, 7.973], [-9.827, 4.919, 8.22], [-0.275, 0.998, 8.043], [-8.247, 1.211, 8.626], [-8.144, 3.771, 8.846], [-2.832, 1.285, 8.72], [-2.765, 3.809, 9.026], [-10.61, 3.28, 9.332], [-1.084, 2.549, 9.271], [-6.64, 0.007, 9.559], [-5.507, 3.253, 9.575], [-10.066, 0.705, 10.293], [-8.911, 2.491, 10.358], [-2.993, 0.065, 10.556], [-4.916, 0.768, 10.595], [-1.288, 1.274, 10.894], [-1.271, 3.826, 11.147], [-7.344, 1.238, 11.127], [-7.282, 3.77, 11.356], [-3.774, 3.568, 11.863], [-5.628, 2.494, 11.641], [-11.091, -0.041, 11.884], [-9.954, 3.275, 11.941], [-3.176, 1.015, 12.508], [-1.865, 2.571, 12.699], [-7.528, 5.003, 13.036], [-9.392, 0.76, 12.91], [-5.887, 1.116, 13.37], [-5.874, 3.606, 13.517], [-0.514, 1.176, 13.404], [-0.372, 3.709, 13.692], [-8.45, 3.593, 14.294], [-10.191, 2.397, 13.904], [-4.291, 4.865, 13.602], [-2.846, 3.445, 14.428], [-14.797, 7.232, 15.755], [-12.604, 8.573, 15.564], [-14.718, 4.71, 15.884], [-12.545, 6.017, 15.629], [-10.226, 6.248, 16.229], [-7.926, 7.492, 15.776], [-10.276, 8.851, 16.26], [-8.004, 4.805, 15.789], [-17.152, 6.218, 15.63], [-17.134, 8.657, 15.668], [-16.272, 7.423, 17.54], [-13.939, 8.447, 17.644], [-16.294, 4.925, 17.554], [-13.945, 6.009, 17.592], [-11.798, 7.302, 17.47], [-9.169, 7.67, 17.71], [-11.891, 4.648, 17.548], [-9.146, 5.144, 17.727], [-7.034, 6.251, 17.556], [-7.015, 3.738, 17.583], [-14.647, 7.243, 19.455], [-12.365, 8.26, 19.455], [-14.647, 4.701, 19.455], [-12.365, 5.718, 19.455], [-10.082, 6.735, 19.455], [-7.8, 7.752, 19.455], [-10.082, 9.277, 19.455], [-7.8, 5.209, 19.455], [-16.93, 6.226, 19.455], [-16.93, 8.768, 19.455], [-15.789, 8.006, 21.473], [-13.506, 9.023, 21.473], [-15.789, 5.464, 21.473], [-13.506, 6.48, 21.473], [-11.224, 7.497, 21.473], [-8.941, 8.514, 21.473], [-11.224, 4.955, 21.473], [-8.941, 5.972, 21.473], [-6.658, 6.989, 21.473], [-6.658, 4.447, 21.473]]}, "structure_relaxed_by_DFT": {"cell_angstrom": [[0.0, 5.084, 0.0], [-11.413, 0.0, 0.0], [0.0, 0.0, 26.973]], "elements": ["O", "Zr", "Zr", "O", "O", "O", "O", "O", "O", "Zr", "Zr", "O", "O", "Zr", "Zr", "O", "O", "O", "O", "O", "O", "Zr", "Zr", "O", "O", "Zr", "Zr", "O", "O", "O", "O", "O", "O", "Zr", "Zr", "O", "O", "Zr", "Zr", "O", "O", "O", "O", "O", "O", "Zr", "Zr", "O", "Fe", "Fe", "Fe", "Fe", "Fe", "Fe", "Fe", "Fe", "Fe", "Fe", "Fe", "Fe", "Fe", "Fe", "Fe", "Fe", "Fe", "Fe", "Fe", "Fe", "Fe", "Fe", "Fe", "Fe", "Fe", "Fe", "Fe", "Fe", "Fe", "Fe", "Fe", "Fe", "Fe", "Fe", "Fe", "Fe", "Fe", "Fe", "Fe", "Fe"], "positions_angstrom": [[-1.14, 0.905, 5.537], [-11.19, 2.089, 6.309], [-5.427, 0.148, 6.143], [-6.975, 1.186, 5.5], [-3.834, 1.357, 6.306], [-3.708, 3.948, 6.546], [-9.582, 0.937, 6.485], [-9.53, 3.463, 6.622], [-6.193, 3.498, 6.89], [-7.883, 2.297, 6.917], [-2.206, 0.11, 7.046], [-0.918, 3.475, 7.254], [-5.745, 0.954, 7.963], [-4.341, 2.63, 7.973], [-9.827, 4.919, 8.22], [-0.275, 0.998, 8.043], [-8.247, 1.211, 8.626], [-8.144, 3.771, 8.846], [-2.832, 1.285, 8.72], [-2.765, 3.809, 9.026], [-10.61, 3.28, 9.332], [-1.084, 2.549, 9.271], [-6.64, 0.007, 9.559], [-5.507, 3.253, 9.575], [-10.082, 0.723, 10.245], [-8.896, 2.483, 10.365], [-2.99, 0.055, 10.587], [-4.892, 0.77, 10.556], [-1.305, 1.242, 10.833], [-1.262, 3.794, 11.192], [-7.345, 1.24, 11.076], [-7.268, 3.78, 11.345], [-3.784, 3.544, 11.881], [-5.629, 2.478, 11.646], [-11.084, -0.047, 11.834], [-9.856, 3.341, 11.952], [-3.134, 0.963, 12.56], [-1.895, 2.585, 12.782], [-7.528, 4.959, 13.038], [-9.329, 0.808, 12.816], [-5.863, 1.043, 13.197], [-5.93, 3.552, 13.529], [-0.421, 1.241, 13.222], [-0.328, 3.734, 13.792], [-8.658, 3.864, 14.497], [-10.163, 2.364, 13.841], [-4.32, 4.82, 13.635], [-2.898, 3.393, 14.466], [-14.834, 7.152, 15.907], [-12.506, 8.313, 15.822], [-14.822, 4.673, 16.059], [-12.491, 5.802, 15.949], [-10.251, 6.751, 16.287], [-8.015, 7.706, 15.954], [-10.285, 9.359, 15.958], [-8.063, 5.237, 16.001], [-17.2, 6.174, 15.94], [-17.176, 8.727, 15.874], [-15.997, 8.003, 17.964], [-13.698, 9.016, 18.006], [-16.005, 5.463, 17.988], [-13.716, 6.473, 17.988], [-11.486, 7.551, 18.044], [-9.16, 8.527, 18.024], [-11.437, 4.983, 18.006], [-9.117, 5.969, 18.095], [-6.862, 6.988, 17.992], [-6.853, 4.437, 17.989], [-14.856, 7.252, 20.05], [-12.573, 8.269, 20.05], [-14.856, 4.71, 20.05], [-12.573, 5.727, 20.05], [-10.291, 6.744, 20.05], [-8.008, 7.76, 20.05], [-10.291, 9.286, 20.05], [-8.008, 5.218, 20.05], [-17.138, 6.235, 20.05], [-17.138, 8.777, 20.05], [-15.997, 8.015, 22.069], [-13.714, 9.032, 22.069], [-15.997, 5.472, 22.069], [-13.714, 6.489, 22.069], [-11.432, 7.506, 22.069], [-9.149, 8.523, 22.069], [-11.432, 4.964, 22.069], [-9.149, 5.981, 22.069], [-6.867, 6.998, 22.069], [-6.867, 4.456, 22.069]]}, "run_times": ["search of a film's placings with PET-MAD (88 atoms): 126 s on 16 vCPUs (AMD EPYC).", "r²SCAN+rVV10 relaxation of a slab, 7 runs (40 to 88 atoms): 43 to 1,817 s each on 16 vCPUs (AMD EPYC, Intel Xeon).", "r²SCAN+rVV10 levels of a slab (88 atoms): 150 s on 16 vCPUs (AMD EPYC)."]}